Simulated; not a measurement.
{"formula": "ScNiPdZn", "space_group": "F-43m", "property": "optical response and colour of a metal", "method": {"name": "r²SCAN", "program": "dft", "known_error": "In our tests on 21 metals, its reflectance near 633 nm missed the measured one by 4 percentage points in the median, but by 19 to 28 in copper, TiN and AuAl₂, and in an earlier test by 38 in VN."}, "notes": ["The spectrum is that of independent particles, without local fields or spin–orbit coupling. The free electrons' damping isn't calculated, but taken as 0.1 eV. The transitions between bands are smeared by 0.1 eV, and their lifetimes, which would smooth peaks and dips, are left out.", "A reflectance is a flat surface's at normal incidence, and the colour is that of its mirror reflection in daylight. They and ε are means over polarisations. The film is free-standing and has that mean ε, and the sunlight is AM1.5G. The sphere is far smaller than the wavelength, and a value for a range is a mean over photon energy.", "The lowest plasmon is taken as the first energy at which ε₁ rises through zero with an ε₂ under 2, or under 5 if that zero is sharp. The strongest peak of energy loss can lie far higher."], "values": {"unscreened_plasma_energy_of_free_electrons_eV": 6.29, "lowest_plasmon_eV": 5.73, "interband_onset_eV": null, "reflectance_percent": {"450 nm": 43, "550 nm": 49, "633 nm": 54, "650 nm": 55}, "permittivity_at_633_nm": {"ε1": -4.5, "ε2": 11}, "interband_ε2": {"0.5 eV": 28, "0.75 eV": 16, "1 eV": 21, "1.25 eV": 14, "1.5 eV": 11, "2 eV": 11, "3 eV": 8.9, "5 eV": 7.8}, "plasmonic_quality_−ε1/ε2_at_633_nm": 0.4, "colour_CIELAB": {"L*": 75, "a*": 3, "b*": 7, "C*": 8}, "sunlight_absorbed_by_an_opaque_piece_percent": 36, "daylight_through_a_10_nm_film_percent": 39, "absorption_of_a_small_sphere_in_water_um2_per_um3": {"400 to 700 nm": 24, "700 to 1350 nm": 6.3}, "mean_interband_ε2_from_800_to_2500_nm": 17}, "structure": {"cell": {"a": 6.165}, "sites": [["Sc", "4a", 0, 0, 0], ["Ni", "4c", 0.25, 0.25, 0.25], ["Pd", "4d", 0.75, 0.75, 0.75], ["Zn", "4b", 0.5, 0.5, 0.5]], "relaxed_in": "r²SCAN", "starting_structure": "a calculated one from the Open Quantum Materials Database"}, "ground_state": {"method": "r²SCAN", "program": "dft", "energy_above_hull_meV_per_atom": 61, "magnetic_order": "none"}, "notes_on_the_results": {"notes": ["The mean ε₁ first rises through zero at 2.57 eV, but with an ε₂ of 9.9 that is too damped to count as a plasmon. The lowest zero that is sharp, or has little loss, is the plasmon at 5.73 eV.", "Up to 8 eV, the mean ε₂ of the transitions between bands has local peaks of 26 at 0.9 eV, 13 at 4.5 eV and 6.9 at 6.1 eV. It is already over 1 at 0.3 eV, the lowest energy that is looked at, so no onset is given. A clear window, in which it stays under 1 just above the plasmon, is looked for only where the plasmon lies under 5 eV.", "The absorption of a small sphere of it in water has no strong, clear peak between 0.5 and 5 eV, but rises to 68 μm² per μm³ by 5 eV. The sphere's plasmon needs ε₁ near −3.5 and a small ε₂."]}, "run_times": {"this_property": ["r²SCAN single point with independent-particle optics (4 atoms, 1,024 k-points, 65 bands, k·p interpolation between the k-points): 19 s on 4 vCPUs (AMD EPYC)."]}}